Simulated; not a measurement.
{"formula": "HfFeAl", "space_group": "Imma", "property": "relaxed structure and formation energy", "method": {"name": "r²SCAN", "program": "dft", "known_error": "On magnetic metals in our tests, it missed measured formation enthalpies by 0.08 eV per atom and volumes by 2% on average. Its competing phases and elements may have used any of our builds. Put on one zero, their energies agreed within 0.13 meV per atom in nine of ten, but about one magnetic run in fifty ended in another state."}, "notes": ["A learned potential took the relaxation's first steps, and DFT finished it. No distortion of lower symmetry was looked for, except any that an order of spins or orbitals brings, so the crystal may be unstable against one.", "The values with spin–orbit coupling rest on a further run, with no atom moved and the spins started along c. All the others leave it out.", "The hull is built from a list of measured and predicted phases of these elements, in the same method. Most of those were relaxed by a learned potential and then loosely by DFT, which in a few left the potential's cell as it was.", "In our tests the cohesive energies of 22 transition metals missed by 0.4 eV per atom on average, and a compound carries its elements' errors in proportion.", "The states at the Fermi level are averaged over about 0.1 eV.", "The formation energy is relative to hcp Hf, ferromagnetic bcc Fe and fcc Al.", "r²SCAN puts the magnetic metals Cr, Fe and Co too low in energy beside many of their compounds, so one that has been made can seem unstable, most of all where that element is among its competing phases. In our tests, the formation energies of CoSb, Co₂P, Zr₂Co, HfCo₂, FeGe, FeSi and Cr₃Si lay about 0.1 to 0.2 eV per atom above measured ones, but those of Pt's alloys with Cr or Fe (CrPt₃, FePt, FePt₃ and Fe₃Pt) lay about as far below.", "r²SCAN can give a metal moments that are too large, or that the real one lacks, and can choose the wrong order."], "structure": {"cell": {"a": 5.082, "b": 5.172, "c": 7.144}, "sites": [["Hf", "4e", 0, 0.25, 0.6196], ["Fe", "4c", 0.25, 0.25, 0.25], ["Al", "4a", 0, 0, 0]], "relaxed_in": "r²SCAN", "before_relaxation": {"source": "a calculated one from the Alexandria database", "space_group": "Imma", "cell": {"a": 5.104, "b": 5.194, "c": 7.004}, "sites": [["Hf", "4e", 0, 0.25, 0.6153], ["Fe", "4c", 0.25, 0.25, 0.25], ["Al", "4a", 0, 0, 0]]}}, "values": {"formation_energy_eV_per_atom": -0.392, "energy_above_hull_meV_per_atom": 9, "cohesive_energy_eV_per_atom": 5.26, "band_gap_eV": 0.0, "states_at_fermi_level_per_eV_per_atom": 0.53, "unenhanced_sommerfeld_coefficient_mJ_per_K2_per_mol_of_atoms": 1.24, "density_g_per_cm3": 9.24, "volume_Å3_per_atom": 15.65, "magnetic_order": "ferromagnetic", "kind_of_order_is_decided_in_this_method": true, "net_moment_μB_per_formula_unit": 1.42, "formation_energy_with_spin_orbit_eV_per_atom": -0.395, "band_gap_with_spin_orbit_eV": 0.0, "states_at_fermi_level_with_spin_orbit_per_eV_per_atom": 0.54, "dimensions_of_bonding": 3, "is_polar": false, "nearest_neighbours_Å": {"Fe–Al": 2.54, "Fe–Fe": 2.54, "Hf–Fe": 2.93}, "neighbours": {"Hf": "6 Fe (2 at 2.93 and 4 at 3.03 Å), 6 Al (4 at 2.98 and 2 at 3.01 Å) and 4 Hf (2 at 3.10 and 2 at 3.15 Å)", "Fe": "2 Fe at 2.54 Å, 4 Al at 2.54 Å and 6 Hf (2 at 2.93 and 4 at 3.03 Å) [icosahedron]", "Al": "4 Fe at 2.54 Å, 2 Al at 2.59 Å and 6 Hf (4 at 2.98 and 2 at 3.01 Å) [icosahedron]"}, "lowest_mixture_of_other_formulas": [{"formula": "Hf2FeAl3", "space_group": "P6_3/mmc", "share_of_atoms": 0.5, "formation_energy_eV_per_atom": -0.466, "structure_is_from": "Alexandria"}, {"formula": "Hf2Fe3Al", "space_group": "P6_3/mmc", "share_of_atoms": 0.5, "formation_energy_eV_per_atom": -0.335, "structure_is_by_analogy": true}], "energy_above_that_mixture_meV_per_atom": 9}, "notes_on_the_results": {"notes": ["Another structure of this formula, one from the Materials Project in space group Amm2, is level with the crystal, and has nearly the same volume."]}, "run_times": {"relaxation_and_ground_state": ["The learned potential PET-OMat, first guess at the structure, which DFT may not use (6 atoms): 8 s on 4 vCPUs (Intel Xeon).", "r²SCAN single point, 3 runs (6 atoms, spin-polarised): from 17 s (5×5×5 k-mesh) to 53 s (432 k-points, light settings) on 4 vCPUs (Intel Xeon), summing to 2.0 min.", "r²SCAN relaxation, 5 runs (spin-polarised): from 10 s (6 atoms, 432 k-points, 5 steps) to 62 s (24 atoms, 256 k-points, 4 steps) on 16 vCPUs, summing to 2.2 min.", "r²SCAN single point, 5 runs (6 atoms): from 11 s (8×8×8 k-mesh, spin-polarised, light settings) to 34 s (432 k-points, spin-polarised, light settings) on 4 vCPUs (Intel Xeon), summing to 99 s.", "r²SCAN single point, 14 runs (spin-polarised): from 8 s (12 atoms, 216 k-points, light settings) to 52 s (24 atoms, 256 k-points) on 16 vCPUs (AMD EPYC), summing to 4.5 min.", "r²SCAN single point with band energies (6 atoms, 1,024 k-points, bands at 371 k-points, spin-polarised): 22 s on 16 vCPUs (AMD EPYC).", "r²SCAN single point with density of states (6 atoms, 6×6×6 k-mesh, 12×12×12 k-mesh for the density of states, spin-polarised): 7 s on 16 vCPUs (AMD EPYC).", "r²SCAN+SOC single point with density of states (6 atoms, 6×6×6 k-mesh, 12×12×12 k-mesh for the density of states): 28 s on 16 vCPUs (AMD EPYC).", "Together these used 2.3 vCPU-hours."]}}